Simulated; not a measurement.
{"formula": "YbSn3", "space_group": "Pm-3m", "property": "optical response and colour of a metal", "method": {"name": "r²SCAN", "program": "dft", "known_error": "In our tests on 21 metals, its reflectance near 633 nm missed the measured one by 4 percentage points in the median, but by 19 to 28 in copper, TiN and AuAl₂, and in an earlier test by 38 in VN."}, "notes": ["The spectrum is that of independent particles, without local fields or spin–orbit coupling. The free electrons' damping isn't calculated, but taken as 0.1 eV. The transitions between bands are smeared by 0.1 eV, and their lifetimes, which would smooth peaks and dips, are left out.", "A reflectance is a flat surface's at normal incidence, and the colour is that of its mirror reflection in daylight. They and ε are means over polarisations. The film is free-standing and has that mean ε, and the sunlight is AM1.5G. The sphere is far smaller than the wavelength, and a value for a range is a mean over photon energy.", "Correlation, which makes the electrons of a narrow f band heavier, is left out, so the real plasma energies are probably lower. r²SCAN misplaces the f levels of Yb, so the transitions from or to them are unreliable.", "The lowest plasmon is taken as the first energy at which ε₁ rises through zero with an ε₂ under 2, or under 5 if that zero is sharp. The strongest peak of energy loss can lie far higher. Over 8 eV ε₁ often grazes zero, so the plasmon can be many eV wide, and another zero could have counted. Its energy hasn't been tested against measurement.", "The remaining notes are on the crystal's structure and ground state.", "r²SCAN binds trivalent Yb too weakly, by about 0.6 eV for each Yb atom beyond its usual error, and divalent YbCl₂ by 0.4, in our tests against measurement. It also puts Yb's filled 4f levels too high, which narrows the gap of a compound of divalent Yb or closes it."], "caution": "The crystal's structure or ground state is in some doubt; see the notes after the results.", "values": {"unscreened_plasma_energy_of_free_electrons_eV": 4.98, "lowest_plasmon_eV": 13.84, "interband_onset_eV": null, "reflectance_percent": {"450 nm": 77, "550 nm": 81, "633 nm": 78, "650 nm": 79}, "permittivity_at_633_nm": {"ε1": -26, "ε2": 26}, "interband_ε2": {"0.5 eV": 146, "0.75 eV": 110, "1 eV": 92, "1.25 eV": 64, "1.5 eV": 46, "2 eV": 26, "3 eV": 9.2, "5 eV": 6.3}, "plasmonic_quality_−ε1/ε2_at_633_nm": 1.0, "colour_CIELAB": {"L*": 92, "a*": -2, "b*": 2, "C*": 3}, "sunlight_absorbed_by_an_opaque_piece_percent": 20, "daylight_through_a_10_nm_film_percent": 15, "absorption_of_a_small_sphere_in_water_um2_per_um3": {"400 to 700 nm": 9.2, "700 to 1350 nm": 1.8}, "mean_interband_ε2_from_800_to_2500_nm": 87}, "structure": {"cell": {"a": 4.683}, "sites": [["Yb", "1a", 0, 0, 0], ["Sn", "3c", 0, 0.5, 0.5]], "relaxed_in": "r²SCAN", "starting_structure": "a measured one from the Crystallography Open Database"}, "ground_state": {"method": "r²SCAN", "program": "dft", "energy_above_hull_meV_per_atom": 0, "magnetic_order": "none"}, "notes_on_the_results": {"notes": ["With the transitions between bands, the lowest plasmon lies at 13.84 eV, where the mean ε₁ rises through zero and ε₂, with the free electrons' part, is 0.21.", "The mean ε₂ of the transitions between bands is already over 1 at 0.3 eV, the lowest energy that is looked at, so no onset is given. A clear window, in which it stays under 1 just above the plasmon, is looked for only where the plasmon lies under 5 eV.", "The absorption of a small sphere of it in water has no strong, clear peak between 0.5 and 5 eV, but rises to 72 μm² per μm³ by 5 eV. The sphere's plasmon needs ε₁ near −3.5 and a small ε₂.", "The remaining notes are on the crystal's structure and ground state.", "Learned potentials relaxed some other structures of this formula and put them higher, and DFT didn't calculate them, so one may still be lower.", "Spin–orbit coupling takes the ground state's density of states at the Fermi level from 0.30 to 0.38 per eV per atom."]}, "run_times": {"this_property": ["r²SCAN single point with independent-particle optics (4 atoms, 9×9×9 k-mesh, 34 empty bands): 1.8 min on 4 vCPUs (AMD EPYC)."]}}